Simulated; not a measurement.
{"formula": "CaCuN", "space_group": "P4_2/mmc", "property": "point defect", "of": {"defect": "Mg on Cu's site"}, "method": {"name": "r²SCAN supercell at one k-point, searched from several starting structures in PBEsol, relaxed in VASP, given its energies by single points in our DFT code, corrected for its size, and set against HSE06's band edges", "program": "VASP 6.6.1 for the supercells' structures, with our DFT code for their energies, our DFT code for the band edges and the permittivity, and pydefect 0.10.1 for the correction", "known_error": "Twenty donors' levels were 0.15 eV from measured ones on average, but the seven deeper than 0.1 eV were 0.4 off and the worst 1.4; formation energies were 0.5 eV off for Schottky and Frenkel pairs, nearly all in halides, and a like calculation of neutral oxygen vacancies was 0.8 eV off. All those tests but the oxygen vacancies' had VASP's energies for the supercells, and not our DFT code's. The cells weren't relaxed again in our DFT code, which would usually change the energies only slightly."}, "notes": ["Charges from +1 to −1 were calculated, in a supercell of 48 atoms whose images lie 10.0 Å apart. There, at one mean-value k-point, away from Γ, VASP relaxed nine defect structures with PBEsol, and then, with r²SCAN, the best at each charge that the defect held. A relaxation stops, often at its first step in the second functional, once it is predicted to gain under 4 meV more in the first or 8 meV in the second, and that gain is counted. One that runs out of steps may have up to 50 meV left. The size correction (after Kumagai and Oba) uses a static permittivity of 12.2 to 17.6 by axis, from our DFT code's perturbation theory with r²SCAN. That functional gives this crystal a direct gap of only 0.51 eV, so the permittivity is a rough one, from a coarse k-mesh that avoids the points of high symmetry.", "N₂ is taken as no richer than at 1000 K and 1 bar, and all else is at 0 K.", "Only the nearest neighbours are listed, so longer bonds may be left out."], "caution": "Some of these results are doubtful; see the notes after them.", "structure": {"cell": {"a": 3.667, "c": 6.755}, "sites": [["Ca", "2e", 0, 0, 0.25], ["Cu", "2b", 0.5, 0.5, 0], ["N", "2c", 0, 0.5, 0]], "relaxed_in": "r²SCAN", "starting_structure": "a calculated one from the Alexandria database"}, "values": {"host_band_gap_eV": 1.38, "stable_charges": [1, 0], "further_charges_may_be_stable": true, "transition_levels": [{"charges": "+1/0", "above_valence_band_eV": 1.37, "below_conduction_band_eV": 0.01, "kind": "shallow donor"}], "formation_energy_with_fermi_level_at_valence_band_top_eV": {"+1": 0.02, "0": 1.39}, "formation_energy_with_fermi_level_in_mid_gap_eV": 0.71, "growth_for_these_energies": {"favours_the_defect": "most", "chemical_potentials_from_elements_at_0_K_eV": {"Mg": -0.92, "Cu": 0.0}, "in_equilibrium_with": ["elemental Cu", "solid Ca₅Cu₂N₄ from the Materials Project", "solid CaMg₂N₂ from the Materials Project"]}}, "ground_state": {"method": "r²SCAN", "program": "our DFT code", "energy_above_hull_meV_per_atom": 0, "magnetic_order": "none"}, "notes_on_the_results": {"notes": ["Aligned by the mean electrostatic potential, HSE06's valence-band top lies 0.73 eV below r²SCAN's, and its conduction-band bottom 0.15 eV above r²SCAN's, whose gap is 0.50 eV with the supercell's settings. Unless it is said below, a deep level stays put while those edges move, so its depth changes by that edge's shift.", "The formation energies and levels are from single points in our DFT code with r²SCAN, at the same k-point, on the structures that VASP relaxed: the perfect cell's and the defect's at charges of +1, 0 and −1. The elements' energies are our DFT code's too, as the chemical potentials are. The structures, the spins, the orbitals that decide which states count and the band masses are VASP's. So are r²SCAN's own gap and band edges above.", "The level (+1/0) is shallow: no deeper state of its electron was found by a search that began in PBEsol, and a hydrogen-like model with a calculated band mass of 0.25 free-electron masses binds it by roughly 0.014 eV.", "At a charge of +1, it has 2 N at 1.90 Å, where Cu had 2 N at 1.83 Å.", "At a charge of −1 the extra electrons spread widely from each of the search's usual starting structures that settled in PBEsol, whose conduction band lies too low. So three distorted starting structures were relaxed again at a k-point where that band lies 0.10 eV higher. None gave a settled structure with those electrons localised in the gap. A DX centre isn't ruled out.", "With the Fermi level at the valence-band top, the formation energy is 3.94 eV at a charge of −1. By these runs that charge is never stable, and in a larger cell the defect may not keep it.", "The remaining notes are on the crystal's structure and ground state.", "In r²SCAN, a gap as narrow as this crystal's is often half the real one, or less."]}, "run_times": {"this_property": ["Our DFT code, r²SCAN single point (6 atoms, 100 k-points): 5 s on 4 vCPUs (Intel Xeon).", "Our DFT code, HSE06 single point with band energies (6 atoms, 216 k-points, bands at 2 k-points): 54 s on 16 vCPUs (Intel Xeon).", "Our DFT code, r²SCAN single point with band energies (6 atoms, 216 k-points, bands at 4 k-points): 5 s on 4 vCPUs (Intel Xeon).", "Our DFT code, r²SCAN DFPT permittivity and Born charges with their ground state (6 atoms, 108 k-points): 2.1 min on 4 vCPUs (Intel Xeon).", "Our DFT code, r²SCAN DFPT Γ-point phonons with their ground state (6 atoms, 108 k-points): 4.4 min on 4 vCPUs (Intel Xeon).", "pydefect, finite-size charge corrections, 9 runs: 2 to 3 s each on 4 vCPUs (AMD EPYC), summing to 24 s.", "Our DFT code, r²SCAN single point, 4 runs (48 atoms, 1 k-point): from 17 s (charged cell) to 31 s (spin-polarised) on 4 vCPUs (Intel Xeon), summing to 84 s.", "Its runs, timed or not, include those on the perfect crystal, and any on an element, but not those behind its hull of competing phases."]}}